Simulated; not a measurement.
{"formula": "Tl3ZrSb3S8", "space_group": "R-3m", "property": "band gap", "method": {"name": "HSE06, without phonons or spin–orbit coupling, but for the values that name the coupling", "program": "dft", "known_error": "In our tests on 56 compounds of Tl, Pb or Bi, HSE06 without spin–orbit coupling missed the measured gap by 0.5 eV on average, and was usually too wide."}, "notes": ["The change that spin–orbit coupling makes to the gap is from HSE06 made self-consistent with it.", "In our tests on 16 gaps under 4 eV, HSE06 with the coupling was 0.2 eV narrower than measured on average, and it can be 1 eV narrower in an ionic crystal.", "Coordinates of k are in the reciprocal axes of the conventional cell.", "The remaining notes are on the crystal's structure and ground state.", "The ground state's two gaps alone don't show whether spin–orbit coupling has inverted the bands."], "structure": {"cell": {"a": 7.844, "c": 22.215}, "sites": [["Tl", "9d", 0.5, 0, 0.5], ["Zr", "3a", 0, 0, 0], ["Sb", "9e", 0.5, 0, 0], ["S", "6c", 0, 0, 0.2639], ["S", "18h", 0.159, 0.841, 0.0653]], "relaxed_in": "r²SCAN+rVV10", "starting_structure": "a calculated one from the Alexandria database"}, "values": {"band_gap_eV": 0.87, "gap_type": "indirect, but nearly direct", "valence_top_at": "zone-boundary point k = (0, 0.5, 1)", "conduction_bottom_at": "Γ", "least_direct_gap_eV": 0.89, "least_direct_gap_at": "Γ", "band_gap_with_spin_orbit_eV": 0.72, "least_direct_gap_with_spin_orbit_eV": 0.73}, "ground_state": {"method": "r²SCAN+rVV10", "program": "dft", "energy_above_hull_meV_per_atom": 27, "band_gap_eV": 0.6, "band_gap_with_spin_orbit_eV": 0.45, "magnetic_order": "none"}, "run_times": {"this_property": ["HSE06 single point with band energies, 2 runs (15 atoms, bands at 1 k-point): 36 s (25 k-points) and 74 s (50 k-points) on 16 vCPUs (AMD EPYC).", "HSE06 single point (15 atoms, 16 k-points): 17 s on 16 vCPUs (AMD EPYC).", "HSE06+SOC single point with band energies (15 atoms, 25 k-points, bands at 1 k-point): 3.8 min on 32 vCPUs (AMD EPYC).", "Together these used 2.6 vCPU-hours."]}}